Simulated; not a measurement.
{"formula": "KSrSnCl5", "space_group": "C2/c", "property": "relaxed structure and formation energy", "method": {"name": "r²SCAN+rVV10", "program": "dft"}, "notes": ["A learned potential took the relaxation's first steps, and DFT finished it. No distortion of lower symmetry was looked for, except any that an order of spins or orbitals brings, so the crystal may be unstable against one.", "The values with spin–orbit coupling rest on a further run, with no atom moved. All the others leave it out.", "The hull is built from a list of measured and predicted phases of these elements, in the same method. Most of those were relaxed by a learned potential and then loosely by DFT, which in a few left the potential's cell as it was.", "A label such as Cl1 counts that element's sites, in the structure's order.", "The formation energy is relative to bcc K, fcc Sr (ferromagnetic in r²SCAN+rVV10, unlike the real metal; the moments lower that metal by about 8 meV per Sr atom), grey Sn and Cl₂ molecules.", "Our list of phases has no other structure of this formula, so none was compared.", "The gap of a halide in r²SCAN+rVV10 is typically 25 to 35% too narrow, by our tests."], "values": {"formation_energy_eV_per_atom": -2.05, "energy_above_hull_meV_per_atom": 100, "cohesive_energy_eV_per_atom": 3.66, "band_gap_eV": 3.91, "gap_is_direct": false, "least_direct_gap_eV": 3.94, "density_g_per_cm3": 2.69, "volume_Å3_per_atom": 32.57, "magnetic_order": "none", "formation_energy_with_spin_orbit_eV_per_atom": -2.046, "band_gap_with_spin_orbit_eV": 3.85, "least_direct_gap_with_spin_orbit_eV": 3.88, "dimensions_of_bonding": 3, "is_polar": false, "nearest_neighbours_Å": {"Sn–Cl": 2.57, "Sr–Cl": 2.84, "K–Cl": 3.08}, "neighbours": {"K": "7 Cl (1 at 3.08, 2 at 3.22 and 4 at 3.32 Å)", "Sr": "6 Cl (2 at 2.84, 2 at 2.90 and 2 at 2.92 Å) [SrCl₆ octahedron, angles 76 to 104°]", "Sn": "4 Cl (2 at 2.57 and 2 at 2.80 Å) [SnCl₄, with angles of 87, 90, 94 and 174°]", "Cl1": "2 Sr at 2.84 Å and 1 K at 3.08 Å", "Cl2": "1 Sn at 2.57 Å, 1 Sr at 2.92 Å and 1 K at 3.32 Å", "Cl3": "1 Sn at 2.80 Å, 1 Sr at 2.90 Å and 2 K at 3.22 and 3.32 Å"}, "shortest_distances_of_other_pairs_Å": {"Sr–Sn": 3.96}, "lowest_mixture_of_other_formulas": [{"formula": "KSn2Cl5", "space_group": "I4/mcm", "share_of_atoms": 0.5, "formation_energy_eV_per_atom": -1.514, "structure_is_from": "the Materials Project"}, {"formula": "KSr2Cl5", "space_group": "P2_1/c", "share_of_atoms": 0.5, "formation_energy_eV_per_atom": -2.785, "structure_is_from": "the Materials Project"}], "energy_above_that_mixture_meV_per_atom": 100}, "structure": {"cell": {"a": 10.248, "b": 11.233, "c": 9.845, "beta": 113.12}, "sites": [["K", "4e", 0, 0.0818, 0.25], ["Sr", "4c", 0.25, 0.25, 0], ["Sn", "4e", 0, 0.4981, 0.25], ["Cl", "4e", 0, 0.8075, 0.25], ["Cl", "8f", 0.0187, 0.3322, 0.0793], ["Cl", "8f", 0.2065, 0.0116, 0.0866]], "relaxed_in": "r²SCAN+rVV10", "before_relaxation": {"source": "a calculated one from the Alexandria database", "space_group": "C2/c", "cell": {"a": 10.401, "b": 11.566, "c": 10.388, "beta": 113.67}, "sites": [["K", "4e", 0, 0.0691, 0.25], ["Sr", "4c", 0.25, 0.25, 0], ["Sn", "4e", 0, 0.4876, 0.25], ["Cl", "4e", 0, 0.7914, 0.25], ["Cl", "8f", 0.0297, 0.325, 0.0917], ["Cl", "8f", 0.2089, 0.017, 0.0805]]}}, "notes_on_the_results": {"notes": ["Through its 6 Cl, Sr shares corners with 2 Sr (Sr–Cl–Sr 154°) and 4 Sn. Through its 4 Cl, Sn shares corners with 4 Sr. That count leaves out K.", "No moments survive from a start with parallel spins.", "The band gap is indirect, from a point near k = (0.36, 0, −0.61) to the zone-boundary point k = (0.5, 0.5, −0.5). The least direct gap lies at a point near k = (0.32, 0.42, −0.55). Here k is in the reciprocal axes of the conventional cell."], "on_the_method": {"known_error": "On compounds with a large volume per atom in our tests, it missed measured formation enthalpies by 0.06 eV per atom and volumes by 1.7% on average. Its competing phases and elements may have used any of our builds. Put on one zero, their energies agreed within 0.13 meV per atom in nine of ten, but about one magnetic run in fifty ended in another state."}}, "run_times": {"relaxation_and_ground_state": ["The learned potential PET-MAD, first guess at the structure, which DFT may not use (16 atoms): 16 s on 4 vCPUs (AMD EPYC).", "r²SCAN+rVV10 single point, 2 runs (16 atoms): 11 s (16 k-points) and 30 s (18 k-points, spin-polarised) on 4 vCPUs (Intel Xeon).", "r²SCAN+rVV10 single point (16 atoms, 96 k-points): 25 s on 16 vCPUs (Intel Xeon).", "r²SCAN+rVV10 relaxation (16 atoms, 18 k-points, 6 steps): 11 s on 16 vCPUs (Intel Xeon).", "r²SCAN+rVV10 single point with band energies, 3 runs (16 atoms, 18 k-points): from 16 s (bands at 41 k-points) to 22 s (bands at 51 k-points) on 16 vCPUs (Intel Xeon), summing to 56 s.", "r²SCAN+rVV10+SOC single point with band energies (16 atoms, 16 k-points, bands at 13 k-points): 21 s on 16 vCPUs (Intel Xeon).", "Together these used 34 vCPU-minutes."]}}